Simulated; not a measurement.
{"formula": "AcNpO5", "space_group": "Immm", "property": "spin–orbit splittings at the band edges", "method": {"name": "r²SCAN with spin–orbit coupling", "program": "dft", "known_error": "In our tests on 11 semiconductors with no atom heavier than tellurium, r²SCAN's split-off energies were typically 5% under the measured ones (in Carrier and Wei, arXiv:cond-mat/0403409), while its gaps are usually too narrow, and its spin splittings have had only one test against measurement (Sakano et al., arXiv:1205.3005)."}, "notes": ["The bands, and so the gap, were made self-consistent with spin–orbit coupling, with no atom moved.", "The crystal has an inversion, which with time reversal keeps every level twofold, so no band's spins are split.", "Coordinates of k are in the reciprocal axes of the conventional cell.", "The remaining notes are on the crystal's structure and ground state.", "Where empty 5f levels set the gap, that in r²SCAN can be far narrower than a hybrid functional's, and we haven't tested it against measurement.", "With spin–orbit coupling a gap in r²SCAN is usually too narrow, so it needn't be nearer the real one than the gap without."], "caution": "Some of these results are doubtful; see the notes after them.", "values": {"r²SCAN_gap_without_the_coupling_eV": 1.25, "r²SCAN_gap_with_the_coupling_eV": 0.82, "valence_top_at": "Γ", "conduction_bottom_at": "zone-boundary point k = (0.5, 0, 0.5)", "valence_spin_splitting_meV": 0, "valence_spin_splitting_coefficient_α_eV_Å": 0, "conduction_spin_splitting_meV": 0, "conduction_spin_splitting_coefficient_α_eV_Å": 0}, "structure": {"cell": {"a": 4.241, "b": 6.831, "c": 8.757}, "sites": [["Ac", "2a", 0, 0, 0], ["Np", "2c", 0.5, 0.5, 0], ["O", "2d", 0.5, 0, 0.5], ["O", "4h", 0, 0.2949, 0.5], ["O", "4i", 0, 0, 0.2845]], "relaxed_in": "r²SCAN", "starting_structure": "a calculated one from the Alexandria database"}, "ground_state": {"method": "r²SCAN", "program": "dft", "energy_above_hull_meV_per_atom": 0, "magnetic_order": "none"}, "notes_on_the_results": {"notes": ["Without the coupling, the valence edge at Γ has three levels within 247 meV. With it, the second pair of levels there lies 158 meV lower than the first, and the third 774 meV lower. The closest fit to one threefold level has a split-off energy of 672 meV. That doesn't count as a value, since without the coupling another level lies only 236 meV beyond them, and may be among those pairs.", "Without the coupling, the conduction edge at the zone-boundary point k = (0.5, 0, 0.5) has three levels within 735 meV. With it, the second pair of levels there lies 578 meV higher than the first, and the third 1.04 eV higher. The closest fit to one threefold level has a split-off energy of 605 meV. That doesn't count as a value, since they may be unrelated f levels of Ac or Np."]}, "run_times": {"this_property": ["r²SCAN+SOC single point with band energies (7 atoms, 80 k-points, with a search for the band edges over many further k-points): 25 s on 16 vCPUs (AMD EPYC)."]}}